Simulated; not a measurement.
{"formula": "Ni3Ir", "space_group": "Pmm2", "property": "Bader charges", "method": {"name": "r²SCAN, with Bader's analysis of the density", "program": "our DFT code", "known_error": "In our tests on over 100 crystals, our DFT code's and VASP's mean charges of an element differed by 0.01 e in the median, and by about 0.3 e at most, in perchlorates, where our DFT code's match a calculation with all the electrons."}, "notes": ["A Bader charge is not an oxidation state: in a salt it's usually smaller, and in an alloy it also counts how the atoms share the space.", "Our own script averages the atoms' charges, and gives any maximum of the density on a bond between two like atoms of a non-metal or metalloid to those atoms.", "Electrons between the atoms, as in an electride, count as an atom's unless the density has a maximum there.", "The values leave out spin–orbit coupling.", "The remaining notes are on the crystal's structure and ground state.", "r²SCAN can give a metal moments that are too large, or that the real one lacks, and can choose the wrong order."], "values": {"mean_charges_e": {"Ni": 0.15, "Ir": -0.45}, "mean_basin_volumes_Å3": {"Ni": 10.4, "Ir": 15.6}}, "structure": {"cell": {"a": 2.587, "b": 4.138, "c": 4.363}, "sites": [["Ni", "1a", 0, 0, 0], ["Ni", "1b", 0, 0.5, 0.328], ["Ni", "1c", 0.5, 0, 0.4915], ["Ir", "1d", 0.5, 0.5, 0.8295]], "relaxed_in": "r²SCAN", "starting_structure": "a calculated one from the Alexandria database"}, "ground_state": {"method": "r²SCAN", "program": "our DFT code", "energy_above_hull_meV_per_atom": 59, "magnetic_order": "ferromagnetic"}, "notes_on_the_results": {"notes": ["The remaining notes are on the crystal's structure and ground state.", "Another structure of this formula, one from Alexandria in space group Pnma, lies 44 meV per atom below the crystal."]}, "run_times": {"this_property": ["Our DFT code, r²SCAN single point with Bader charges (4 atoms, 4,356 k-points, spin-polarised): 48 s on 16 vCPUs (AMD EPYC)."]}}